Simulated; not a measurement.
{"formula": "Cu2CdSiS4", "space_group": "Pmn2_1", "property": "point defect", "of": {"defect": "Cu vacancy"}, "method": {"name": "r²SCAN supercell at one k-point, searched from several starting structures in PBEsol, corrected for its size, and set against HSE06's band edges", "program": "VASP 6.6.1, with our DFT code for the band edges and the permittivity, and pydefect 0.10.1 for the correction", "known_error": "This sort of defect wasn't checked systematically, but donors' levels deeper than 0.1 eV were 0.4 eV from measured ones on average, and anion vacancies' 0.6 eV; formation energies were 0.5 eV off for Schottky and Frenkel pairs, nearly all in halides, and a like calculation of neutral oxygen vacancies was 0.8 eV off."}, "notes": ["Charges from +1 to −1 were calculated, in a supercell of 64 atoms whose images lie 11.8 Å apart. There, at one mean-value k-point, away from Γ, VASP relaxed six defect structures with PBEsol, and then, with r²SCAN, the best at each charge that the defect held. A relaxation stops, often at its first step in the second functional, once it is predicted to gain under 4 meV more in the first or 8 meV in the second, and that gain is counted. One that runs out of steps may have up to 50 meV left. The size correction (after Kumagai and Oba) uses a static permittivity of 8.5 to 9.7 by axis.", "The remaining notes are on the crystal's structure and ground state.", "r²SCAN puts Cu's and Ag's filled d levels too high, so such a compound's gap is typically 0.6 to 1.1 eV too narrow, and can close."], "structure": {"cell": {"a": 7.611, "b": 6.44, "c": 6.239}, "sites": [["Cu", "4b", 0.2484, 0.1752, 0], ["Cd", "2a", 0, 0.3468, 0.4969], ["Si", "2a", 0, 0.6809, 0.9934], ["S", "2a", 0, 0.359, 0.9042], ["S", "2a", 0, 0.7086, 0.3361], ["S", "4b", 0.2238, 0.8405, 0.8653]], "relaxed_in": "r²SCAN", "starting_structure": "a calculated one from the Materials Project"}, "values": {"host_band_gap_eV": 2.33, "stable_charges": [0, -1], "transition_levels": [{"charges": "0/-1", "above_valence_band_eV": 0.13, "below_conduction_band_eV": 2.2, "kind": "shallow acceptor"}], "formation_energy_with_fermi_level_at_valence_band_top_eV": {"0": 0.92, "-1": 1.05}, "formation_energy_with_fermi_level_in_mid_gap_eV": -0.11, "growth_for_these_energies": {"favours_the_defect": "most", "chemical_potentials_from_elements_at_0_K_eV": {"Cu": -0.37}, "in_equilibrium_with": ["solid Cd₂SiS₄ from Alexandria", "solid Cu₃SiS₄ from Alexandria"]}, "opposite_growth": {"chemical_potentials_from_elements_at_0_K_eV": {"Cu": 0.0}, "in_equilibrium_with": ["elemental Cu"], "adds_to_formation_energy_eV": 0.37}}, "ground_state": {"method": "r²SCAN", "program": "our DFT code", "energy_above_hull_meV_per_atom": 0, "magnetic_order": "none"}, "notes_on_the_results": {"notes": ["Aligned by the mean electrostatic potential, HSE06's valence-band top lies 0.75 eV below r²SCAN's, and its conduction-band bottom 0.14 eV above r²SCAN's, whose gap is 1.44 eV with the supercell's settings. Unless it is said below, a deep level stays put while those edges move, so its depth changes by that edge's shift.", "The level (0/−1) is shallow: no deeper state of its hole was found by a search that began in PBEsol, and a hydrogen-like model with a calculated band mass of 0.82 free-electron masses binds it by roughly 0.13 eV.", "At a charge of −1, its 4 nearest S (at first 2.29 to 2.32 Å away) move about 0.05 Å inwards.", "With the Fermi level less than 1.28 eV below the conduction-band bottom its energy is below zero, so it would form until it had pushed the Fermi level back."]}, "run_times": {"this_property": ["Our DFT code, r²SCAN single point (16 atoms, 36 k-points): 34 s on 4 vCPUs (Intel Xeon).", "Our DFT code, HSE06 single point with band energies (16 atoms, 54 k-points, bands at 1 k-point): 2.4 min on 16 vCPUs (Intel Xeon).", "Our DFT code, r²SCAN single point with band energies (16 atoms, 64 k-points, bands at 4 k-points): 17 s on 4 vCPUs (AMD EPYC).", "Our DFT code, r²SCAN DFPT Γ-point phonons, permittivity and Born charges with their ground state (16 atoms, 72 k-points, 72-point k-mesh for the density and further k-points of its own for the field's response): 86 s on 16 vCPUs (AMD EPYC).", "pydefect, finite-size charge corrections, 5 runs: 3 s each on 4 vCPUs (AMD EPYC), summing to 15 s.", "Its runs, timed or not, include those on the perfect crystal, and any on an element, but not those behind its hull of competing phases."]}}